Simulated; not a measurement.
{"formula": "Ba3MgSn2O9", "space_group": "P-3m1", "property": "band gap", "method": {"name": "HSE06, without phonons or spin–orbit coupling", "program": "dft", "known_error": "In our tests HSE06 and r²SCAN disagreed on which magnets are half-metals, as on Co₂MnSi and Co₂FeSi, and we have no test of one spin's gap against measurement."}, "notes": ["HSE06 exaggerates a metal's splitting of the spins, and can make a half-metal of one that really has no such gap, or no moments.", "The calculation keeps the crystal's symmetry, so it could miss a gap that needs orbitals or charges to order, or atoms to pair.", "The remaining notes are on the crystal's structure and ground state.", "r²SCAN can give a metal moments that are too large, or that the real one lacks, and can choose the wrong order."], "caution": "The crystal's structure or ground state is in some doubt; see the notes after the results.", "structure": {"cell": {"a": 5.816, "c": 7.243}, "sites": [["Ba", "1a", 0, 0, 0], ["Ba", "2d", "1/3", "2/3", 0.3402], ["Mg", "1b", 0, 0, 0.5], ["Sn", "2d", "1/3", "2/3", 0.835], ["O", "3e", 0.5, 0, 0], ["O", "6i", 0.168, 0.832, 0.669]], "relaxed_in": "r²SCAN", "starting_structure": "a calculated one from the Alexandria database"}, "values": {"band_gap_eV": 0.0, "gap_of_one_spin_eV": 4.56, "sizes_of_the_largest_moments_within_atomic_spheres_μB": {"O": 0.33}}, "ground_state": {"method": "r²SCAN", "program": "dft", "energy_above_hull_meV_per_atom": 110, "band_gap_eV": 0.0, "band_gap_with_spin_orbit_eV": 0.0, "magnetic_order": "ferromagnetic", "kind_of_order_is_decided_in_this_method": false}, "notes_on_the_results": {"notes": ["It is a half-metal in HSE06: the majority spin has a gap of 4.56 eV, with the Fermi level about 0.8 eV above the gap's lower edge.", "In r²SCAN it is a half-metal too.", "The remaining notes are on the crystal's structure and ground state.", "The magnetic order is undecided, since the lowest states are too close to rank with confidence.", "The ground state's Fermi level lies about 0.4 eV below a gap of about 3.0 eV, with 2 holes between them for every 15 atoms. The crystal's carriers and moments are those of holes in its anions' p bands. A functional without exact exchange spreads such holes too far, and so can a hybrid on the same symmetric structure. A real crystal would probably trap them, on single anions or in bonds between two, and not be a magnetic metal."]}, "run_times": {"this_property": ["HSE06 single point with band energies (15 atoms, 100 k-points, bands at 9 k-points, spin-polarised): 82 s on 16 vCPUs (AMD EPYC)."]}}